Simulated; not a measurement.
{"formula": "Ba2GdNbO6", "space_group": "Fm-3m", "property": "effective masses", "method": {"name": "r²SCAN without spin–orbit coupling or phonons, as the bare bands' conductivity masses, averaged over each edge's carriers at 300 K", "program": "The DFT code and BoltzTraP2 26.3.1", "known_error": "We have no test on magnets, whose masses depend strongly on the functional."}, "notes": ["The distance to the next band is the least at one k-point, among the states within 0.1 eV of the edge.", "A density-of-states mass is that of one band with both spins which would hold as many carriers.", "Spin–orbit coupling on its heavy atoms can change the masses markedly.", "The moments are held in their order, which a real crystal may have lost at 300 K. Another order, even of nearly the same energy, can halve or double a heavy mass.", "The remaining notes are on the crystal's structure and ground state.", "A measured crystal that otherwise matches it is reported with a distortion to a lower symmetry, which the calculated one lacks.", "In a wide-gap oxide of Ti, V, Nb, Ta, Mo or W, the gap in r²SCAN is typically 0 to 15% below the measured edge of absorption, by our tests.", "r²SCAN can choose the wrong magnetic order, or give one to a crystal that really has none."], "caution": "The crystal's structure or ground state is in some doubt; see the notes after the results.", "structure": {"cell": {"a": 8.521}, "sites": [["Ba", "8c", 0.25, 0.25, 0.25], ["Gd", "4a", 0, 0, 0], ["Nb", "4b", 0.5, 0.5, 0.5], ["O", "24e", 0.2659, 0, 0]], "relaxed_in": "r²SCAN", "starting_structure": "a calculated one from the Materials Project"}, "values": {"electron_mass_mₑ": 0.7, "electron_density_of_states_mass_mₑ": 3.0, "effective_density_of_conduction_states_at_300_K_per_cm3": 1.3e+20, "conduction_bottom_at": "Γ", "distance_to_the_next_conduction_band_of_its_spin_eV": 0.0, "distance_to_the_conduction_bottom_of_the_other_spin_eV": 0.17, "hole_mass_mₑ": 1.1, "hole_density_of_states_mass_mₑ": 3.3, "effective_density_of_valence_states_at_300_K_per_cm3": 1.5e+20, "valence_top_at": "Γ", "distance_to_the_next_valence_band_of_its_spin_eV": 0.0, "distance_to_the_valence_top_of_the_other_spin_eV": 0.14}, "ground_state": {"method": "r²SCAN", "program": "dft", "energy_above_hull_meV_per_atom": 5, "magnetic_order": "ferromagnetic", "kind_of_order_is_decided_in_this_method": false}, "notes_on_the_results": {"notes": ["Three bands of one spin meet at the conduction bottom.", "Three bands of one spin meet at the valence top.", "The remaining notes are on the crystal's structure and ground state.", "The crystal lies 5 meV per atom above another structure of this formula, a measured one (COD 1528500) in space group I4/m.", "The magnetic order is undecided, since the lowest states are too close to rank with confidence.", "The gap depends on the order: in r²SCAN and on the same k-points, another state, with opposed spins and no net moment, has a gap that is 0.23 eV wider."]}, "run_times": {"this_property": ["r²SCAN single point with band energies, 2 runs (10 atoms, 6×6×6 k-mesh, spin-polarised): 14 s (bands at 2 k-points) and 17 s (bands at 20 k-points) on 4 vCPUs (AMD EPYC).", "r²SCAN single point with band energies, 5 runs (10 atoms, 6×6×6 k-mesh, spin-polarised): from 13 s (bands at 246 k-points) to 24 s (bands at 320 k-points) on 16 vCPUs (AMD EPYC), summing to 80 s.", "BoltzTraP2, band interpolation and Boltzmann transport (10 atoms, 18 bands, 583 irreducible k-points): 29 s on 4 vCPUs (AMD EPYC).", "Together these used 25 vCPU-minutes."]}}